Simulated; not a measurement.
{"formula": "La5Cu2Ge", "space_group": "I4/mcm", "property": "relaxed structure and formation energy", "method": {"name": "r²SCAN", "program": "dft", "known_error": "On alloys and other crystals with few anions or none in our tests, it missed measured formation enthalpies by 0.05 eV per atom and volumes by 1.5% on average. Its competing phases and elements may have used any of our builds. Put on one zero, their energies agreed within 0.13 meV per atom in nine of ten, but about one magnetic run in fifty ended in another state."}, "notes": ["A learned potential took the relaxation's first steps, and DFT finished it. No distortion of lower symmetry was looked for, except any that an order of spins or orbitals brings, so the crystal may be unstable against one.", "The hull is built from a list of measured and predicted phases of these elements, in the same method. Most of those were relaxed by a learned potential and then loosely by DFT, which in a few left the potential's cell as it was.", "In our tests the cohesive energies of 22 transition metals missed by 0.4 eV per atom on average, and a compound carries its elements' errors in proportion.", "The states at the Fermi level are averaged over about 0.1 eV.", "A label such as La1 counts that element's sites, in the structure's order.", "The formation energy is relative to double hcp La, fcc Cu and diamond Ge.", "Our list of phases has no other structure of this formula, so none was compared."], "caution": "Some of these results are doubtful; see the notes after them.", "structure": {"cell": {"a": 8.25, "c": 13.03}, "sites": [["La", "4c", 0, 0, 0], ["La", "16l", 0.1624, 0.6624, 0.1471], ["Cu", "8h", 0.3786, 0.8786, 0], ["Ge", "4a", 0, 0, 0.25]], "relaxed_in": "r²SCAN", "before_relaxation": {"source": "a calculated one from the Alexandria database", "space_group": "I4/mcm", "cell": {"a": 8.239, "c": 13.04}, "sites": [["La", "4c", 0, 0, 0], ["La", "16l", 0.1627, 0.6627, 0.1475], ["Cu", "8h", 0.3779, 0.8779, 0], ["Ge", "4a", 0, 0, 0.25]]}}, "values": {"formation_energy_eV_per_atom": -0.328, "energy_above_hull_meV_per_atom": 45, "cohesive_energy_eV_per_atom": 4.24, "band_gap_eV": 0.0, "states_at_fermi_level_per_eV_per_atom": 0.99, "unenhanced_sommerfeld_coefficient_mJ_per_K2_per_mol_of_atoms": 2.32, "density_g_per_cm3": 6.7, "volume_Å3_per_atom": 27.71, "magnetic_order": "ferromagnetic", "kind_of_order_is_decided_in_this_method": false, "net_moment_μB_per_formula_unit": 0.73, "dimensions_of_bonding": 3, "is_polar": false, "nearest_neighbours_Å": {"Cu–Cu": 2.83, "La–Cu": 3.04, "La–Ge": 3.26}, "neighbours": {"La1": "2 Ge at 3.26 Å, 4 Cu at 3.28 Å and 8 La at 3.64 Å", "La2": "3 Cu (2 at 3.04 and 1 at 3.17 Å), 2 Ge at 3.37 Å and 7 La at 3.37 to 3.83 Å", "Cu": "1 Cu at 2.83 Å and 8 La (4 at 3.04, 2 at 3.17 and 2 at 3.28 Å)", "Ge": "10 La (2 at 3.26 and 8 at 3.37 Å)"}, "lowest_mixture_of_other_formulas": [{"formula": "La7Ge3", "space_group": "P6_3mc", "share_of_atoms": 0.417, "formation_energy_eV_per_atom": -0.696, "structure_is_from": "Alexandria"}, {"formula": "LaCu", "space_group": "Pnma", "share_of_atoms": 0.333, "formation_energy_eV_per_atom": -0.162, "structure_is_from": "the Materials Project"}, {"formula": "La2Cu", "space_group": "Pnma", "share_of_atoms": 0.25, "formation_energy_eV_per_atom": -0.115, "structure_is_by_analogy": true}], "energy_above_that_mixture_meV_per_atom": 45}, "notes_on_the_results": {"notes": ["The relaxed crystal is itself among the listed phases, one from Alexandria.", "The magnetic order is undecided, since the lowest states are too close to rank with confidence. DFT often gives a metal weak moments that the real one lacks, so this one's may not be real."]}, "run_times": {"relaxation_and_ground_state": ["The learned potential PET-MAD, first guess at the structure, which DFT may not use (16 atoms): 11 s on 4 vCPUs (AMD EPYC).", "r²SCAN single point, 6 runs (16 atoms): from 14 s (75 k-points, light settings) to 57 s (3×3×3 k-mesh, spin-polarised) on 4 vCPUs (Intel Xeon), summing to 3.8 min.", "r²SCAN single point, 5 runs (spin-polarised): from 14 s to 82 s (both of those: 16 atoms, 75 k-points, light settings) on 16 vCPUs, summing to 3.8 min.", "r²SCAN relaxation (16 atoms, 5×5×5 k-mesh, spin-polarised, 6 steps): 71 s on 16 vCPUs (Intel Xeon).", "r²SCAN single point with band energies (16 atoms, 200 k-points, bands at 59 k-points, spin-polarised): 1.7 min on 16 vCPUs (Intel Xeon).", "Together these used 2.0 vCPU-hours."]}}